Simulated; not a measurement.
{"formula": "LiCaP3O9", "space_group": "P-1", "property": "relaxed structure and formation energy", "method": {"name": "r²SCAN", "program": "dft", "known_error": "On oxides and halides in our tests, it missed measured formation enthalpies by 0.07 eV per atom and volumes by 1% on average. Its competing phases and elements may have used any of our builds. Put on one zero, their energies agreed within 0.13 meV per atom in nine of ten, but about one magnetic run in fifty ended in another state."}, "notes": ["A learned potential took the relaxation's first steps, and DFT finished it. No distortion of lower symmetry was looked for, except any that an order of spins or orbitals brings, so the crystal may be unstable against one.", "The hull is built from a list of measured and predicted phases of these elements, in the same method. Most of those were relaxed by a learned potential and then loosely by DFT, which in a few left the potential's cell as it was.", "A label such as P1 counts that element's sites, in the structure's order.", "The formation energy is relative to bcc Li, fcc Ca, black P (measured enthalpies usually start from red P or else from white P, which lies higher) and O₂ molecules.", "Our list of phases has no other structure of this formula, so none was compared.", "The gap in r²SCAN is typically 20 to 30% too narrow, by our tests."], "values": {"formation_energy_eV_per_atom": -2.629, "energy_above_hull_meV_per_atom": 0, "cohesive_energy_eV_per_atom": 5.44, "band_gap_eV": 6.56, "gap_is_direct": false, "least_direct_gap_eV": 6.6, "density_g_per_cm3": 2.84, "volume_Å3_per_atom": 11.85, "magnetic_order": "none", "dimensions_of_bonding": 3, "is_polar": false, "nearest_neighbours_Å": {"P–O": 1.49, "Li–O": 1.99, "Ca–O": 2.33}, "neighbours": {"Li": "5 O (4 at 1.99 to 2.12 and 1 at 2.64 Å) [distorted LiO₅ square pyramid; 1 more O at 3.02 Å]", "Ca": "9 O (8 at 2.33 to 2.69 and 1 at 3.16 Å) [1 more O at 3.62 Å]", "P1, P2 and P3": "4 O at 1.49 to 1.62 Å", "O1, O3, O5 and O6": "1 P at 1.49 Å, 1 Li at 1.99 to 2.12 Å and 1 Ca at 2.44 to 2.52 Å", "O2 and O4": "2 P at 1.57 to 1.60 Å (138° apart)", "O7": "1 P at 1.50 Å, 2 Ca at 2.45 and 2.46 Å and 1 Li at 2.64 Å", "O8": "1 P at 1.49 Å and 2 Ca at 2.33 and 2.69 Å", "O9": "2 P at 1.61 and 1.62 Å (122° apart) and 1 Ca at 3.16 Å"}, "shortest_distances_of_other_pairs_Å": {"Ca–P": 3.07, "Li–Ca": 3.28, "Li–Li": 3.75, "Ca–Ca": 3.99}, "lowest_mixture_of_other_formulas": [{"formula": "CaP2O6", "space_group": "Cc", "share_of_atoms": 0.643, "formation_energy_eV_per_atom": -2.721}, {"formula": "LiPO3", "space_group": "P2/c", "share_of_atoms": 0.357, "formation_energy_eV_per_atom": -2.458}], "energy_above_that_mixture_meV_per_atom": -2}, "measured": ["Measured at an unlisted temperature: a = 6.673 Å, b = 6.918 Å, c = 7.334 Å, α = 83.84°, β = 80.59° and γ = 81.80° (Han et al., Dalton Transactions, 2019; COD 7700038). The relaxed volume is 0.7% larger. In the measured cell, the relaxed fractional coordinates put every atom within 0.06 Å of its measured place.", "Measured: volume 11.76 Å³/atom (296 K, diffraction)."], "structure": {"cell": {"a": 6.671, "b": 6.943, "c": 7.354, "alpha": 83.59, "beta": 81.11, "gamma": 81.9}, "sites": [["Li", "2i", 0.0332, 0.1662, 0.1743], ["Ca", "2i", 0.4831, 0.776, 0.8577], ["P", "2i", 0.0998, 0.6139, 0.212], ["P", "2i", 0.2821, 0.8443, 0.4482], ["P", "2i", 0.3495, 0.2924, 0.7705], ["O", "2i", 0.1382, 0.7602, 0.0498], ["O", "2i", 0.1376, 0.3628, 0.7031], ["O", "2i", 0.1652, 0.4028, 0.1917], ["O", "2i", 0.1829, 0.6691, 0.39], ["O", "2i", 0.2248, 0.8535, 0.6513], ["O", "2i", 0.2527, 0.022, 0.3174], ["O", "2i", 0.344, 0.1149, 0.9065], ["O", "2i", 0.4382, 0.4532, 0.8353], ["O", "2i", 0.4769, 0.2378, 0.5752]], "relaxed_in": "r²SCAN", "before_relaxation": {"source": "a measured one from the Crystallography Open Database", "space_group": "P-1", "cell": {"a": 6.673, "b": 6.918, "c": 7.334, "alpha": 83.84, "beta": 80.59, "gamma": 81.8}, "sites": [["Li", "2i", 0.0364, 0.1621, 0.1689], ["Ca", "2i", 0.4827, 0.7771, 0.8549], ["P", "2i", 0.098, 0.6167, 0.2151], ["P", "2i", 0.2798, 0.8465, 0.45], ["P", "2i", 0.3495, 0.2936, 0.7684], ["O", "2i", 0.1369, 0.7638, 0.0541], ["O", "2i", 0.1394, 0.3605, 0.7001], ["O", "2i", 0.1647, 0.4063, 0.1926], ["O", "2i", 0.1795, 0.6723, 0.3927], ["O", "2i", 0.2222, 0.8584, 0.6529], ["O", "2i", 0.2528, 0.0233, 0.3189], ["O", "2i", 0.344, 0.1183, 0.9062], ["O", "2i", 0.4351, 0.4561, 0.8312], ["O", "2i", 0.4799, 0.2368, 0.5737]]}}, "notes_on_the_results": {"notes": ["Through its 5 O, Li shares a face with 1 Ca, an edge with 1 Ca, and corners with 1 Ca and 5 P. Through its 9 O, Ca shares a face with 1 Li, edges with 1 Li, 2 Ca and 2 P, and corners with 1 Li and 6 P. Through its 4 O, P1 shares corners with 2 Li, 2 Ca and 2 P (P–O–P 138°). Through its 4 O, P2 shares an edge with 1 Ca, and corners with 2 Li, 1 Ca and 2 P (P–O–P 122 to 138°). Through its 4 O, P3 shares an edge with 1 Ca, and corners with 1 Li, 3 Ca and 2 P (P–O–P 122 to 138°).", "The relaxed crystal is itself among the listed phases, and the Materials Project or the COD lists a sample in its space group.", "No moments survive from a start with parallel spins.", "The band gap is indirect, from a point near k = (0.07, −0.12, 0.32) to Γ. The least direct gap lies at Γ. Here k is in the reciprocal axes of the conventional cell."]}, "run_times": {"relaxation_and_ground_state": ["The learned potential PET-MAD, first guess at the structure, which DFT may not use (28 atoms): 21 s on 4 vCPUs (AMD EPYC).", "r²SCAN single point, 2 runs (28 atoms): 12 s (36 k-points, spin-polarised) and 14 s (140 k-points) on 16 vCPUs (AMD EPYC).", "r²SCAN relaxation (28 atoms, 36 k-points, 8 steps): 22 s on 16 vCPUs (AMD EPYC).", "r²SCAN single point with band energies, 2 runs (28 atoms, 36 k-points): 13 s (bands at 30 k-points) and 27 s (bands at 131 k-points) on 16 vCPUs (AMD EPYC).", "Together these used 25 vCPU-minutes."]}}